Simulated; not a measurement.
{"formula": "LiBaB3S6", "space_group": "Cc", "property": "band gap under pressure", "method": {"name": "r²SCAN, from cells of slightly less and more volume with the shape and atoms relaxed, at 0 K", "program": "dft", "known_error": "In our tests of r²SCAN on nine mostly stiff crystals without moments, the gap's dE/d ln V was on average 1.0 eV from the measured one and its dE/dP 7 meV per GPa, though a soft crystal's error per GPa can be many times that."}, "notes": ["The remaining notes are on the crystal's structure and ground state.", "The gap in r²SCAN is typically 20 to 30% too narrow, by our tests."], "caution": "Some of these results are doubtful; see the notes after them.", "structure": {"cell": {"a": 15.182, "b": 8.879, "c": 8.284, "beta": 117.45}, "sites": [["Li", "4a", 0, 0.1007, 0], ["Ba", "4a", 0.1577, 0.379, 0.4544], ["B", "4a", 0.1973, 0.042, 0.8814], ["B", "4a", 0.3281, 0.315, 0.9048], ["B", "4a", 0.417, 0.0003, 0.98], ["S", "4a", 0.0209, 0.3819, 0.0247], ["S", "4a", 0.0822, 0.0375, 0.3443], ["S", "4a", 0.2061, 0.2466, 0.8654], ["S", "4a", 0.2982, 0.0888, 0.4245], ["S", "4a", 0.3279, 0.4921, 0.3475], ["S", "4a", 0.4404, 0.202, 0.9879]], "relaxed_in": "r²SCAN", "starting_structure": "a measured one from the Crystallography Open Database"}, "values": {"gap_slope_with_pressure_meV_per_GPa": -39.5, "gap_slope_with_log_volume_eV": 0.79, "least_direct_gap_slope_with_log_volume_eV": 0.66, "hydrostatic_bulk_modulus_GPa": 19.9}, "ground_state": {"method": "r²SCAN", "program": "dft", "energy_above_hull_meV_per_atom": 0, "band_gap_eV": 3.14, "magnetic_order": "none"}, "notes_on_the_results": {"notes": ["With 2% less and more volume (steps of 0.02 in ln V), and the shape and atoms relaxed, the pressure changes by +0.42 and −0.38 GPa, which is a bulk modulus of 19.9 GPa. Each 1% of volume changes a by 0.12%, b by 0.14% and c by 0.67%, and the angles too.", "The r²SCAN gap changes by −16 meV when squeezed and by +16 meV when stretched, so dE/d ln V is 0.79 eV and dE/dP is −39.5 meV per GPa.", "The least direct gap changes by −13 meV when squeezed and by +13 meV when stretched, so its dE/d ln V is 0.66 eV and its dE/dP is −33.0 meV per GPa.", "A slope of under 1 eV in the volume is within the method's error, so even its sign is unsure."]}, "run_times": {"this_property": ["r²SCAN relaxation in a fixed cell, 7 runs (22 atoms, 96 k-points): from 34 s (4 steps) to 61 s (7 steps) on 16 vCPUs (AMD EPYC), summing to 5.2 min.", "r²SCAN single point with band energies, 3 runs (22 atoms, 24 k-points, bands at 37 k-points): 16 to 21 s each on 16 vCPUs (AMD EPYC), summing to 57 s.", "Together these used 99 vCPU-minutes."]}}